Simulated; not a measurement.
{"formula": "Rb2P2S6", "space_group": "Immm", "property": "Seebeck coefficient against doping and temperature", "of": {"carriers": "electrons"}, "method": {"name": "Boltzmann equation at a constant relaxation time, on r²SCAN's bands with spin–orbit coupling and without rVV10", "program": "The DFT code and BoltzTraP2 26.3.1", "known_error": "In our only tests with gaps over 1 eV in r²SCAN, on three oxides and TiCoSb, whose gaps reach 2.2 eV, it fell short of all 14 measured coefficients, typically by a third."}, "notes": ["BoltzTraP2 interpolated the bands from 154 k-points that symmetry leaves distinct, and misses further points near the edges by about 1 meV.", "Each mass is that of one parabolic band with as many electrons and the same conductivity or Seebeck coefficient.", "The values without an axis are for grains of all orientations side by side.", "While one sign of carrier conducts, the coefficient depends on how the relaxation time changes with energy, and not on its length. The second set of values has scattering in proportion to the density of states, which in doped crystals missed measurements by more, nearly always falling short, and sometimes had the wrong sign.", "The highest power factor is sought among the dopings of 10¹⁷ to 10²¹ per cm³ that give the coefficient the carriers' own sign, and leave the Fermi level within 0.5 eV of the gap.", "Doping only moves the Fermi level in the static crystal's bands, which is crude at 10²¹ per cm³. Phonon drag and polarons are left out, and whether the crystal can be so doped or so heated isn't calculated.", "The remaining notes are on the crystal's structure and ground state.", "The gap in r²SCAN+rVV10 is typically 20 to 30% too narrow, by our tests."], "values": {"net_doping_per_cm3": [1e+18, 1e+19, 1e+20, 1e+21], "seebeck_coefficient_microvolt_per_K": {"300 K": [-585, -388, -201, -52], "600 K": [-668, -470, -274, -91], "900 K": [-705, -507, -309, -114]}, "seebeck_coefficient_with_scattering_by_density_of_states_microvolt_per_K": {"300 K": [-515, -319, -142, -42], "600 K": [-621, -423, -232, -70], "900 K": [-670, -472, -276, -92]}, "seebeck_coefficient_by_axis_microvolt_per_K": {"a": {"300 K": [-589, -392, -205, -50], "600 K": [-668, -470, -273, -85], "900 K": [-700, -502, -304, -105]}, "b": {"300 K": [-575, -378, -194, -63], "600 K": [-674, -476, -282, -107], "900 K": [-718, -520, -323, -132]}, "c": {"300 K": [-584, -387, -200, -50], "600 K": [-667, -469, -273, -92], "900 K": [-706, -508, -310, -118]}}, "conductivity_over_relaxation_time_1e18_per_ohm_m_s": {"300 K": [0.03, 0.3, 2.8, 21], "600 K": [0.024, 0.24, 2.3, 19], "900 K": [0.02, 0.2, 2.0, 16]}, "conductivity_over_relaxation_time_by_axis_1e18_per_ohm_m_s": {"a": {"300 K": [0.037, 0.36, 3.5, 26], "600 K": [0.03, 0.3, 2.9, 23], "900 K": [0.025, 0.25, 2.4, 20]}, "b": {"300 K": [0.0099, 0.098, 0.9, 6.8], "600 K": [0.0078, 0.077, 0.75, 6.5], "900 K": [0.0068, 0.068, 0.67, 6.0]}, "c": {"300 K": [0.044, 0.44, 4.2, 29], "600 K": [0.035, 0.35, 3.4, 27], "900 K": [0.029, 0.29, 2.9, 24]}}, "fermi_level_above_the_conduction_band_bottom_eV": {"300 K": [-0.11, -0.05, 0.02, 0.15], "600 K": [-0.28, -0.16, -0.04, 0.14], "900 K": [-0.48, -0.3, -0.11, 0.11]}, "conductivity_mass_in_electron_masses": {"300 K": [0.93, 0.93, 0.99, 1.4], "600 K": [1.2, 1.2, 1.2, 1.5], "900 K": [1.4, 1.4, 1.4, 1.7]}, "seebeck_mass_in_electron_masses": {"300 K": [2.0, 2.0, 2.1, 1.7], "600 K": [1.9, 1.9, 1.9, 1.6], "900 K": [1.7, 1.7, 1.7, 1.4]}, "highest_power_factor_over_relaxation_time_1e10_W_per_m_K2_s": {"300 K": 12, "600 K": 23, "900 K": 27}, "doping_at_that_power_factor_per_cm3": {"300 K": 2e+20, "600 K": 3e+20, "900 K": 4e+20}, "seebeck_coefficient_at_that_power_factor_microvolt_per_K": {"300 K": -154, "600 K": -174, "900 K": -185}, "gap_of_these_bands_eV": 2.01}, "structure": {"cell": {"a": 6.932, "b": 8.335, "c": 9.225}, "sites": [["Rb", "4g", 0, 0.2632, 0], ["P", "4i", 0, 0, 0.34], ["S", "4h", 0, 0.1876, 0.5], ["S", "8m", 0.2445, 0, 0.2304]], "relaxed_in": "r²SCAN+rVV10", "starting_structure": "a calculated one from the Materials Project"}, "ground_state": {"method": "r²SCAN+rVV10", "program": "dft", "energy_above_hull_meV_per_atom": 0, "magnetic_order": "none"}, "notes_on_the_results": {"notes": ["The bands have a gap of 2.01 eV, against a gap of 2.01 eV without spin–orbit coupling.", "Within 0.3 eV of their bottom, the conduction bands have minima at the zone-boundary point k = (0, 0.5, 0.5) (2 valleys). Here k is in the reciprocal axes of the conventional cell. Valleys with a barrier of under 15 meV between them count as one."]}, "run_times": {"this_property": ["r²SCAN single point, 2 runs (10 atoms): 4 s (45 k-points) and 7 s (144 k-points) on 4 vCPUs (AMD EPYC).", "r²SCAN single point with band energies, 2 runs (10 atoms, 45 k-points): 7 s (bands at 53 k-points) and 7 s (bands at 16 k-points) on 4 vCPUs (AMD EPYC).", "r²SCAN+SOC single point with band energies, 3 runs (10 atoms, 45 k-points): from 10 s (bands at 33 k-points) to 21 s (bands at 98 k-points) on 16 vCPUs (AMD EPYC), summing to 45 s.", "BoltzTraP2, band interpolation and Boltzmann transport (10 atoms, 10 bands, 154 irreducible k-points): 5 s on 4 vCPUs (AMD EPYC).", "BoltzTraP2, band interpolation and search for valleys (10 atoms, 10 bands, 154 irreducible k-points): 3 s on 4 vCPUs (AMD EPYC).", "Together these used 14 vCPU-minutes."]}}